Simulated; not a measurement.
{"step": "SiHI3* → SiHI2* + I*", "covered_by": "Si*, 16 in the cell, or 15.3 a nm²", "face": "δ-Ni₂Si(100)", "about": "Part of a network of reactions for the thermal atomic layer deposition of Ni2Si on itself. The slab was cut from the crystal at rev-vdW-DF2's lattice (a = 5.016, b = 3.715, c = 7.040 Å), and is 6.9 Å thick, with its lowest 44% of atoms held and Ni outermost. In rev-vdW-DF2 it had the lowest surface energy, by only 1 to 3%, of 57 endings of 9 low-index faces that aren't polar, each in its smallest cell, at chemical potentials midway between those of the film's equilibria with its two neighbouring solids. In rev-vdW-DF2's tests of this slab with Cl, CO and an adatom, a finer k-mesh than the energies' moved an energy of adsorption by up to 0.007 eV (0.5%), a wider cell (where the site was the same) by 0.009 eV (0.7%), and more held layers by 0.07 eV (5.0%), where the percentages are of those energies' mean size. The film is taken to be this form of the crystal, though it may grow in another, or be amorphous.", "method": "Plane-wave PAW DFT in our DFT code. rev-vdW-DF2 made the structures and vibrations, from starts that learned potentials proposed, and r²SCAN+rVV10, optB88-vdW and RPBE are single points on those structures. optB88-vdW is close kin to rev-vdW-DF2, so their agreement shows little. RPBE has no dispersion, so it binds large fragments too weakly, to the slab and to each other. A star marks what is adsorbed. Energies are electronic, with no zero-point energy unless they say so. PET-MAD ran with D3 dispersion. The slab is Ni48Si24, with its lowest 32 atoms held, in a cell of 1.05 nm² by 27.5 Å, with a dipole correction. Its k-mesh is 2×2 shifted for structures and 3×3 for energies, which are extrapolated from a Gaussian smearing of 0.2 eV. Each energy had a search for lower electronic states. rev-vdW-DF2's also tested for a magnet, and the other methods have spin only where it found one. In a bond or a structure the slab's atoms are marked (s) and the layer's (l), and z is from the slab's highest atom under the layer alone. Atoms count as bonded within 1.22 times the sum of their covalent radii plus 0.1 Å, and hollows of different stacking aren't told apart. Wavenumbers are with the slab held still, so by the reduced mass the stretch of a bond to one of its atoms is too low, by up to about half where that atom is much the lighter. The layer is held still too, so the stretch of a heavy atom's bond to one of its light atoms can be several times too low. The layer serves as the surface. Its atoms stay near their places in the lowest arrangement found in which all touch the slab, and none of the slab's moves by over about 1.8 Å. Each energy is taken against that layer alone. Whatever the equation names is added to the whole layer. Whether such a layer would form, or last at a process's temperature, isn't tested here. Each reactant and product is at its lowest found, in a cell of its own with the whole layer. But SiHI3* was sought by landing the free molecule, so a lower form may lie behind a barrier. A path may pass through such a form, and the values still count from the given one.", "the_layer_alone_in_rev-vdW-DF2": {"copies_by_their_bonds": {"Si to 3 Ni and 2 Si": 5, "Si to 1 Ni": 4, "Si to 2 Ni": 3, "Si to 2 Ni and 1 Si": 2, "Si to 3 Ni and 3 Si": 1, "Si to 3 Ni": 1}, "contacts_of_bonding_length_between_copies": {"Si–Si": 23}}, "search": "The learned potential PET-MAD began 18 scans and 40 guesses with the bonds half made, and refined the lowest. DFT tried 3 of its lowest paths, and a lower one may exist. Moves between sites are taken to be faster than the step.", "known_errors": ["Against 15 barriers of small molecules on Ru, Rh, Ir and NiAl, derived from measurements (three are those of functionals that match molecular beams, one of them RPBE), the mean absolute error was 0.41 eV (46% of the mean size) in rev-vdW-DF2, 0.50 (55%) in r²SCAN+rVV10, 0.35 (39%) in optB88-vdW and 0.16 (18%) in RPBE. On average rev-vdW-DF2 put the 7 from the gas 0.56 eV (77%) too low, the 5 splittings on the surface 0.29 eV (31%) too low and the 3 recombinations 0.28 eV (22%) too high. In rev-vdW-DF2, 29 differences between them of over 0.2 eV (0.87 on average) were 58% off, and 86% had the right sign. So rev-vdW-DF2 missed our pass mark (0.2 eV and 25%, with differences under 50% off and 85% right in sign). RPBE met it. Trends between faces are barely tested. No measured case had a halogen, a precursor or a large ligand, or was on Mo or a silicide.", "That check is of clean faces. Among spectators only two values were checked, water's binding among O on Ru and CO's barrier to burning among O on Rh (with 0.44 of a layer, against the measured 0.5), and the mean absolute error was 0.18 eV (20% of the mean size) in rev-vdW-DF2, 0.33 (37%) in r²SCAN+rVV10, 0.18 (21%) in optB88-vdW and 0.27 (30%) in RPBE. These are too few for a pass.", "A lower arrangement may exist. A fragment that is no step's reactant has seldom had such a start.", "Of 161 random states and tops on covered faces, a search twice as long from another seed found one lower by over 0.1 eV for 29 (18%), by 1.12 eV at most, and only a higher one for 25. It found one for 1 of the 2 that had none.", "In 14 random cases with no spin in the narrower cells, VASP's r²SCAN+rVV10 gave the saddles' heights over their two ends within 0.008 eV of this program's on average (1.0% of their mean size), and 0.04 eV at worst."], "outcome": "The top is a saddle that was converged on DFT's forces, with a negative curvature along its mode. DFT relaxations from its two sides gave the structures before and after it. Those could stop at 0.05 eV/Å, so either may be a shelf and no true minimum.", "top_above_the_reactants_eV": {"covered": {"rev-vdW-DF2": 0.4, "r²SCAN+rVV10": 0.45, "optB88-vdW": 0.46, "RPBE": 0.28, "range": "0.18 eV, 45% of their mean size (0.06 eV without RPBE)"}, "clean": {"r²SCAN+rVV10": -0.46, "optB88-vdW": -0.32, "RPBE": -0.25}}, "top_above_the_free_molecule_eV": {"covered": {"rev-vdW-DF2": -0.36, "r²SCAN+rVV10": -0.29, "optB88-vdW": -0.45, "RPBE": 0.65, "range": "1.10 eV, 251% of their mean size (0.16 eV without RPBE)", "signs": "differ, but only by RPBE's"}, "clean": {"r²SCAN+rVV10": -3.07, "optB88-vdW": -2.65, "RPBE": -1.34}}, "top_above_the_products_eV": {"covered": {"rev-vdW-DF2": 1.53, "r²SCAN+rVV10": 1.49, "optB88-vdW": 1.56, "RPBE": 1.2, "range": "0.36 eV, 25% of their mean size (0.07 eV without RPBE)"}, "clean": {"r²SCAN+rVV10": 1.35, "optB88-vdW": 1.1, "RPBE": 1.12}}, "reaction_energy_eV": {"covered": {"rev-vdW-DF2": -1.13, "r²SCAN+rVV10": -1.04, "optB88-vdW": -1.1, "RPBE": -0.92, "range": "0.21 eV, 20% of their mean size (0.09 eV without RPBE)", "signs": "agree"}, "clean": {"rev-vdW-DF2": -1.52, "r²SCAN+rVV10": -1.8, "optB88-vdW": -1.42, "RPBE": -1.37}}, "rise_of_the_top_from_the_clean_face_eV": {"r²SCAN+rVV10": 2.78, "optB88-vdW": 2.2, "RPBE": 1.99, "signs": "agree"}, "rates": {"about": "By transition-state theory, at kT/h over the highest in free energy of the top and the two sides, with no tunnelling, diffusion or count of equivalent paths. Where two fragments meet, a constant is per site, and is to be multiplied by both coverages. The adsorbate's atoms vibrate harmonically on a rigid slab, with imaginary modes and those under 50 cm⁻¹ raised to that, which understates the entropy of what is loosely bound. They leave out the layer's own vibrations and the entropy of its arrangements.", "°C": [200, 300, 400], "forward": {"rev-vdW-DF2_zero_point_change_to_the_top_eV": -0.03, "rev-vdW-DF2_prefactor_over_the_top_at_300_°C_per_s": "2.7e+12", "log10_rate_constant_per_s": {"rev-vdW-DF2": [8.5, 9.2, 9.7], "r²SCAN+rVV10": [7.9, 8.7, 9.3], "optB88-vdW": [7.9, 8.7, 9.3], "RPBE": [9.8, 10.2, 10.6], "range": [1.9, 1.5, 1.3], "range_without_RPBE": [0.6, 0.5, 0.4]}}, "backward": {"rev-vdW-DF2_zero_point_change_to_the_top_eV": -0.02, "rev-vdW-DF2_prefactor_over_the_top_at_300_°C_per_s": "2.8e+12", "log10_rate_constant_per_s": {"rev-vdW-DF2": [-3.7, -0.9, 1.1], "r²SCAN+rVV10": [-3.3, -0.5, 1.4], "optB88-vdW": [-4.0, -1.1, 0.9], "RPBE": [-0.2, 2.0, 3.6], "range": [3.8, 3.1, 2.7], "range_without_RPBE": [0.7, 0.6, 0.5]}}, "from_the_gas": {"about": "Of an ideal gas that is trapped at every collision, and then either leaves or takes this step, on 15 sites a nm².", "collisions_per_site_and_s_at_10_Pa": [4000.0, 3600.0, 3300.0], "log10_chance_per_collision": {"rev-vdW-DF2": [-1.4, -1.9, -2.2], "r²SCAN+rVV10": [-2.2, -2.5, -2.7], "optB88-vdW": [-0.6, -1.1, -1.5], "RPBE": [-12.1, -10.8, -9.8], "range": [11.5, 9.7, 8.3], "range_without_RPBE": [1.6, 1.4, 1.2]}}}, "in_rev-vdW-DF2": {"apart": {"SiHI3*": "no bond to the slab", "I*": "I to 1 Si", "SiHI2*": "Si to 1 Si"}, "along_the_path": {"before": {"eV_against_the_top_on_the_structures_mesh": -0.22, "parting_Si2–I4_Å": 2.49, "bonded": "no bond to the slab"}, "top": {"eV_against_the_top_on_the_structures_mesh": 0.0, "parting_Si2–I4_Å": 2.65, "bonded": "Si to 1 Si; I to 1 Si"}, "after": {"eV_against_the_top_on_the_structures_mesh": -1.0, "parting_Si2–I4_Å": 4.33, "bonded": "Si to 1 Si; I to 1 Si"}}, "at_the_top": {"bonds_to_the_slab_Å": {"Si2–Si(l)": [2.65], "I4–Si(l)": [3.06]}, "own_bonds_Å": {"I1–Si2": 2.54, "Si2–H3": 1.5, "Si2–I4": 2.65, "Si2–I5": 2.5}, "bader_charge_e": -0.15, "bader_charges_e": {"I1": -0.43, "Si2": 1.59, "H3": -0.59, "I4": -0.33, "I5": -0.4}, "work_function_eV": {"the_layer_alone": 4.84, "with_it": 5.38}, "wavenumbers_cm-1": "33i 12 19 22 34 49 64 82 97 192 265 303 517 755 2016", "structure_Å": "I1 0.00 0.00 7.15; Si2 0.11 1.05 4.84; H3 1.50 0.59 4.52; I4 -1.92 -0.40 3.96; I5 -0.20 3.46 5.43; Si(l) 0.33 1.89 2.33; Si(l) -3.70 -1.36 1.67"}}, "notes": ["SiHI3* is bound differently on the clean face (I to 2 Ni; Si to 1 Ni; H to 1 Ni; I to 1 Ni), so the two faces' values are of unlike states.", "SiHI3* is taken as it lands from the gas, with no full bond from its Si to the slab. A form with one may be much lower, and may be the one in which it lands on another face.", "On the clean face, the Si–I distance is already 3.41 Å in the minimum before the saddle, which is past what counts as a bond. ", "Where a top lies below the reactants or the products, the barrier is only the rise to the higher of those.", "In RPBE the reactant lies above the free molecule at this structure, so barriers and rates from that state mean little there."], "doubts": ["Some of these results are doubtful; see the notes after them."], "notes_on_the_results": {"doubts": ["In rev-vdW-DF2 1 of 2 starts of SiHI3* on the clean face didn't stay as they were. The lowest of those became SiI3* + H*, 0.24 eV below the given state, which may be short-lived.", "On PET-MAD 43 of 112 starts of SiHI3* on the clean face broke up, so it may split as it lands. Its state is only the lowest that stayed whole.", "In rev-vdW-DF2 1 of 6 starts of SiHI2* on the clean face didn't stay as they were. The lowest of those became SiHI* + I*, 0.05 eV below the given state, which may be short-lived."]}, "run_times": ["a search for a fragment's layers with the learned potential PET-MAD (97 atoms): 3,870 s on 16 vCPUs (AMD EPYC).", "anneals by molecular dynamics, and relaxations with a learned potential, and not DFT (88 atoms): 92 s on one shared H100.", "relaxations with a learned potential, and not DFT (88 atoms): 1 s on one shared H100.", "rev-vdW-DF2 relaxation of a slab in our DFT code, 4 runs (88 atoms): 44 to 94 s each on 16 vCPUs (AMD EPYC).", "rev-vdW-DF2 single point on a slab in our DFT code, with a search for lower electronic states, 4 runs (88 to 93 atoms): 26 to 668 s each on 16 vCPUs (AMD EPYC, Intel Xeon).", "a search for a fragment's poses with the learned potential PET-MAD (93 atoms): 543 s on 16 vCPUs (Intel Xeon).", "a search for a step's saddles with the learned potential PET-MAD (93 atoms): 1,291 s on 16 vCPUs (Intel Xeon).", "rev-vdW-DF2 search for a saddle and its ends in our DFT code, with the learned potential PET-MAD choosing the steps (93 atoms): 1,096 s on 16 vCPUs (AMD EPYC).", "r²SCAN+rVV10 single point on a slab in our DFT code, with a search for lower electronic states, 2 runs (88 to 93 atoms): 171 to 203 s each on 16 vCPUs (AMD EPYC, Intel Xeon).", "optB88-vdW single point on a slab in our DFT code, with a search for lower electronic states, 2 runs (88 to 93 atoms): 71 to 98 s each on 16 vCPUs (Intel Xeon).", "RPBE single point on a slab in our DFT code, with a search for lower electronic states, 2 runs (88 to 93 atoms): 64 to 87 s each on 16 vCPUs (Intel Xeon).", "rev-vdW-DF2 force constants of an adsorbate by finite differences in our DFT code (93 atoms): 899 s on 16 vCPUs (Intel Xeon)."]}